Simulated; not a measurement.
{"material": "amorphous Co₄₄Fe₂₀Si₁₉B₁₇", "nominal_atomic_percent": {"B": 17.0, "Co": 44.0, "Fe": 20.0, "Si": 19.0}, "how_its_cells_were_made": "The learned potential PET-OMat-S 1.0 cooled 4 melts of about 100 atoms (starting temperature 2600 to 2800 K) at 72 to 77 K/ps, with its pressure corrected to DFT's, to 45% of their starting temperature, and then to 300 K in a few ps. VASP, in r²SCAN at one k-point, with collinear spin from a ferromagnetic start, then relaxed each glass's atoms and volume at 0 K. So fast a quench leaves more disorder than a real glass has, and the composition may really crystallise or unmix.", "cell": "Number 2 of 4. One cell's values scatter about the glass's.", "atoms_in_the_cell": {"B": 17, "Co": 45, "Fe": 20, "Si": 19}, "structure": {"method": "A learned potential's quench, relaxed in r²SCAN by VASP.", "cubic_cell_side_angstrom": 10.093, "positions_angstrom": {"B": [[5.36, 7.4, 7.7], [2.44, 3.45, 2.22], [6.36, 4.83, 2.75], [0.25, 5.12, 9.29], [1.26, 0.41, 4.12], [2.82, 2.86, 9.41], [7.36, 3.84, 4.0], [2.47, 6.21, 6.97], [7.49, 6.47, 9.56], [2.24, 7.73, 1.36], [0.93, 8.6, 4.07], [4.76, 1.28, 2.57], [1.3, 2.94, 6.47], [7.64, 1.74, 1.49], [9.63, 7.21, 6.6], [3.58, 0.66, 1.43], [8.04, 6.71, 6.03]], "Co": [[5.84, 4.85, 0.81], [7.59, 3.13, 7.99], [1.35, 8.7, 9.75], [0.02, 3.27, 8.32], [3.96, 6.8, 1.33], [0.41, 7.52, 2.17], [4.28, 5.63, 7.58], [0.28, 2.08, 4.79], [9.34, 7.12, 9.96], [5.72, 0.81, 0.68], [2.09, 5.38, 2.25], [2.2, 1.69, 7.91], [0.45, 9.98, 5.91], [2.64, 1.6, 3.0], [7.48, 8.76, 10.03], [5.41, 6.63, 3.15], [8.83, 1.17, 6.98], [0.88, 6.8, 8.06], [6.45, 5.21, 8.34], [8.08, 4.09, 2.03], [2.07, 4.53, 8.26], [5.93, 9.09, 6.32], [7.45, 4.77, 5.95], [9.43, 9.74, 3.56], [8.45, 2.15, 3.32], [6.95, 0.2, 2.58], [3.66, 7.98, 6.79], [5.87, 1.42, 7.58], [7.35, 7.46, 7.84], [6.99, 8.37, 4.03], [3.92, 2.71, 1.1], [1.42, 7.52, 5.75], [5.15, 9.24, 8.64], [0.46, 3.49, 2.64], [8.36, 4.65, 9.81], [1.47, 3.76, 0.41], [1.9, 1.22, 0.41], [6.76, 2.43, 5.3], [1.62, 6.31, 0.14], [9.33, 4.51, 4.31], [5.57, 7.01, 9.66], [5.93, 6.62, 5.91], [2.54, 1.57, 5.49], [6.1, 2.71, 2.7], [9.32, 7.3, 4.47]], "Fe": [[7.48, 6.44, 1.55], [9.43, 2.56, 0.64], [4.42, 9.37, 2.78], [8.44, 8.83, 6.03], [3.67, 9.02, 0.39], [3.33, 3.67, 6.47], [8.9, 5.5, 7.7], [1.83, 9.52, 2.22], [3.4, 5.9, 5.05], [5.34, 4.48, 4.56], [4.79, 3.25, 8.78], [0.84, 5.05, 6.19], [2.8, 9.4, 4.84], [8.06, 1.14, 9.46], [9.57, 8.89, 8.15], [3.65, 4.96, 9.99], [2.02, 3.81, 4.43], [2.75, 7.56, 3.37], [9.68, 9.87, 0.75], [5.21, 0.48, 4.66]], "Si": [[4.21, 4.68, 2.53], [5.88, 8.32, 1.46], [3.28, 7.27, 8.95], [3.95, 0.32, 6.84], [4.69, 8.07, 4.7], [5.65, 3.76, 6.74], [0.29, 0.97, 8.86], [8.4, 8.44, 2.1], [9.91, 5.32, 1.38], [0.37, 1.3, 2.37], [9.12, 3.32, 6.24], [3.94, 1.04, 9.28], [0.97, 6.02, 4.0], [1.85, 9.2, 7.51], [4.27, 2.56, 4.38], [6.69, 2.96, 0.08], [7.7, 0.51, 4.85], [7.33, 9.75, 7.92], [7.49, 6.02, 4.05]]}}, "density": {"method": "The volume that VASP's r²SCAN gave after the learned potential's quench.", "known_error": "Against 31 measured amorphous metals it was 3% high on average, and its root-mean-square error in a change was 9%.", "g_per_cm3": 7.25}}